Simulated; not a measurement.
{"title": "Br₂ breaking the Ge–Ge back bond of (*Ge)(*GeH)GeBr₂, on Ge(110), with one H on each top Ge atom (after 1 HBr)", "sort": "cleavage of a back bond", "process": "chemical etching, by neutral molecules or atoms in a vacuum, with no ions, light or solvent", "equation": "(*Ge)(*GeH)GeBr₂ + Br₂(g) → (*GeH)GeBr₃ + *GeBr", "notation": "A star marks an atom that is bound to the rest of the solid, a dot a dangling bond, and (g) one molecule or atom in the gas.", "surface": "Ge(110), with one H on each top Ge atom. On the reacting Ge atom, Br took the place of H. The surface had already been through (*Ge)(*GeH)₂GeBr + HBr(g) → (*Ge)(*GeH)GeBr₂ + *GeH₂. Each earlier step gave the lowest such product that a search found, whatever its barrier.", "molecules": ["Br₂, bromine"], "series": [{"series": "A molecule breaks one of a surface atom's bonds (the proton's relay: none; the surface: Ge(110), with one H on each top Ge atom; the site: 1; the bond: to *Ge (a back bond); the atom's end groups: Br₂; the atom's bonds to the solid: 2; the earlier steps: 1 × HBr)", "what_changes": "the etchant", "here": "Br₂"}, {"series": "A molecule breaks one of a surface atom's bonds (the etchant: Br₂; the proton's relay: none; the surface: Ge(110), with one H on each top Ge atom; the site: 1; the atom's end groups: Br₂; the atom's bonds to the solid: 2; the earlier steps: 1 × HBr; the kind of bond: one to the solid)", "what_changes": "the bond", "here": "to *Ge (a back bond)"}, {"series": "A molecule breaks one of a surface atom's bonds (the etchant: Br₂; the proton's relay: none; the atom's end groups: Br₂; the atom's bonds to the solid: 2; the earlier steps: 1 × HBr; the kind of bond: one to the solid)", "what_changes": "the surface and its site, and where an atom has unlike bonds the one that breaks", "here": "Ge(110), with one H on each top Ge atom; site 1; (*Ge)(*GeH)GeBr₂; bond to *Ge (a back bond)"}, {"series": "A molecule breaks one of a surface atom's bonds (the etchant: Br₂; the proton's relay: none; the surface: Ge(110), with one H on each top Ge atom; the site: 1; the atom's end groups at first: Br; the kind of bond: one to the solid; the earlier steps' gas: HBr)", "what_changes": "the number of earlier steps on that atom, and where an atom has unlike bonds the one that breaks", "here": "1, (*Ge)(*GeH)GeBr₂, bond to *Ge (a back bond)"}, {"series": "A molecule breaks one of a surface atom's bonds (the etchant: X₂; the proton's relay: none; the surface: Ge(110), with one H on each top Ge atom; the site: 1; the bond: to *Ge (a back bond); the atom's end groups: X₂; the atom's bonds to the solid: 2; the earlier steps: 1 × HX)", "what_changes": "the halogen X", "here": "Br"}], "method": {"slab": "The slab was cut from the bulk crystal, with 5 atomic layers and an H-capped back. The lowest layer and its H are held. For this record DFT relaxed all but the 24 held atoms of the slab's 86 (Ge₆₀H₂₄Br₂), in a periodic cell of 12.00 by 11.31 Å at 90° (1.36 nm²) that is 27.5 Å high.", "dft": "Plane-wave PAW DFT, with a cutoff of 510 eV (around which the plane waves fade out), a 2×2 mesh of k-points shifted from Γ by 0.5 and 0.5 of a step, Gaussian smearing of 0.01 eV and a dipole correction. Each gas is one molecule in a box, at the same cutoff. Structures were converged on r²SCAN+rVV10's own forces, to 0.03 eV/Å unless a doubt says otherwise, by our optimiser, in which a learned potential only chooses the next point. Each energy is then a single point with a search for lower electronic states, magnetic ones included. The values in HSE06-D3(BJ), rev-vdW-DF2, RPBE and ωB97M-V are such single points on r²SCAN+rVV10's structures, and not those methods' own minima or saddles. RPBE has no dispersion term, so can put a state that dispersion binds, as it does a large adsorbed molecule, far too high.", "search": "Paths were searched with the potential PET-MAD (PET-MAD-S 1.6, learned from r²SCAN without spin), with D3(BJ) added. From 1 choice of reacting atoms it relaxed 96 poses with the bonds half made, tried to climb from 2 of them to saddles, and drove the bonds from 26 other starts, and found 10 paths, repeats included. One of the lowest paths was then tried in DFT. A path, or another reaction altogether, may exist. Beside those counts, a second search from 21 new starts, with another learned potential, offered DFT no further path. Paths that begin after some other reaction were refused. Products with no other broken bond were also sought from every side of the bond. A further try sought open lines along which to lead the etchant to the bond, but none looked promising in PET-MAD, so DFT followed none.", "zero_point_terms": "They are harmonic, from the vibrations of 13 atoms at and around the reacting bonds, with all the others held.", "warnings": "The optimiser's points go through the program's interface for dynamics, which can warn of a trajectory's energy whenever the search jumps to an unrelated structure. A real change of electronic state at a given structure shows against its single point, and is then listed as a doubt."}, "known_errors": ["Where 17 saddles from the same search were set against experiments, mostly for small molecules on silicon and metals, r²SCAN+rVV10's energy from the gas was off by 0.38 eV on average (70% of their mean size), and too low in 16. Against seven measured activation energies of eliminations from silanes, halodisilanes and germanes in the gas, r²SCAN+rVV10 with zero-point terms was off by 0.18 eV on average (8%), and missed our mark on the changes between like reactions (0.28 eV off, or about 100% of their mean size). On those molecules ωB97M-V (7%) and CCSD(T) (5%) met our marks. The highest step of one atom's removal didn't predict the measured activation energies of eight whole etches of Si and SiO₂, and missed our mark. Three of those, all by halogens or their atoms, had a stage for which no path to a stable product was found, and the other five were off by 0.8 eV on average (about 80%).", "In a random 44 steps with a whole barrier, a harder search from another seed moved that by a mean 0.04 eV (3%), and lowered no highest saddle by over 0.05 eV, but in two it found only a barrier 0.3 or 0.5 eV (5 or 48%) higher. Of eight with a partial or stray path, it lowered one by 1.05 eV (75% of those barriers' mean). Of 11 with no barrier, it gave a saddle in one. ", "Energies are electronic ones, extrapolated to no smearing, with no zero-point, thermal or entropy terms and no spin–orbit coupling. They hold for this slab and coverage, and the slab's size wasn't varied for this case.", "A surface that earlier steps prepared may not be in its lowest form. ", "An earlier step can leave the site far uphill, by up to 4 eV on diamond and SiC and about 1 eV on H-ended (110) faces of Si and Ge. The next step can relieve that strain, which may then be half or more of its reaction energy."], "doubts": ["In this step both of the molecule's halves form new bonds. A step in which one atom is taken and the rest escapes as a radical wasn't searched, and may be easier."], "reacting_bonds": {"mechanism_searched": "The reacting Ge atom gains Br, and the Ge atom from which it parts gains Br.", "where_the_product's_search_began": "directly", "bonds_to_form": ["Ge49–Br87", "Ge45–Br88"], "bonds_to_break": ["Br87–Br88", "Ge49–Ge45"]}, "outcome": "No path for this step was found, so the barrier is unknown. The search ended thus: “It reacted in another way first.” The product is the lowest that a separate search with the potential found, relaxed by DFT. But a freer search for the etchant's first reaction there, which has a record of its own, did find a path on which this bond parts.", "values": [{"quantity": "barrier", "definition": "No path was found.", "eV": null}, {"quantity": "adsorption energy", "definition": "The energy of the adsorbed complex less that of the reactants apart. It's negative where the gas binds, before it reacts. Only places near the reacting sites were searched.", "eV": {"r²SCAN+rVV10": -0.49, "HSE06-D3(BJ)": -0.49, "rev-vdW-DF2": -0.5, "RPBE": 0.0, "ωB97M-V": -0.33}, "agreement": "The slab's 4 methods with dispersion agree on the sign, and span 0.17 eV, or 35% of r²SCAN+rVV10's value.", "zero_point_term_to_add_eV": {"r²SCAN+rVV10": 0.01}}, {"quantity": "reaction energy", "definition": "The energy of the surface after the step less that of the reactants apart. It's negative where the step releases energy.", "eV": {"r²SCAN+rVV10": -3.01, "HSE06-D3(BJ)": -2.94, "rev-vdW-DF2": -2.76, "RPBE": -2.44, "ωB97M-V": -3.12}, "agreement": "The slab's 4 methods with dispersion agree on the sign, and span 0.36 eV, or 12% of r²SCAN+rVV10's value. RPBE, without dispersion, has the same sign as r²SCAN+rVV10.", "zero_point_term_to_add_eV": {"r²SCAN+rVV10": 0.04}}], "states": {"about": "All of these are r²SCAN+rVV10's, unless a key names another method. An atom's number is its place in the cell, and a bonded neighbour is any atom within about 1.3 times the sum of the covalent radii, which at a saddle can be a mere contact. Energies count from the surface before the step, with any arriving gas far away. Stiff vibrations are the harmonic ones above 1300 cm⁻¹, of the atoms around the reacting bonds alone. Bader's charges are left out where their basins were doubtful, and on a slab with covalent bonds between like atoms, where their signs can mislead. Löwdin's are on another scale, and are too positive by the electrons that their orbitals miss, as their mean shows. A slab's gap and edges are those of the whole thin slab at its k-points, surface states and underside included, so they aren't the material's own. Those points omit Γ, so they can overstate even the slab's gap, and serve only to compare states. Where a molecule has no bound empty level, its LUMO is a state of its box. The dipole is the whole cell's, and is positive where its positive end is on top.", "in_order": [{"state": "the surface before the step", "is": "a minimum", "lengths_Å": {"Ge49–Ge45": 2.59}, "stiff_vibrations_per_cm": [2045, 2057], "bonded_neighbours_Å": {"Ge45": "Ge37 2.45, Ge39 2.46, Ge28 2.54, Ge49 2.59", "Ge49": "Br85 2.38, Br84 2.41, Ge55 2.48, Ge45 2.59"}, "loewdin_charges_e": {"Ge45": 0.01, "Ge49": 0.39, "mean of all atoms": 0.03}, "gap_eV": {"r²SCAN+rVV10": 1.48, "HSE06-D3(BJ)": 1.88}, "band_edges_from_the_vacuum_eV": {"r²SCAN+rVV10": {"highest_filled": -5.38, "lowest_empty": -3.9}, "HSE06-D3(BJ)": {"highest_filled": -5.56, "lowest_empty": -3.68}}, "dipole_e_Å": -0.34}, {"state": "the arriving gas", "is": "a molecule of Br₂", "lengths_Å": {"Br87–Br88": 2.29}, "bonded_neighbours_Å": {"Br87": "Br88 2.29", "Br88": "Br87 2.29"}, "loewdin_charges_e": {"Br87": 0.03, "Br88": 0.03, "mean of all atoms": 0.03}, "homo_lumo_gap_eV": {"r²SCAN+rVV10": 2.65, "HSE06-D3(BJ)": 3.71}}, {"state": "the adsorbed complex", "is": "a minimum off the path, the lowest that was found with the gas whole, which may lie at another site", "energy_eV": -0.49, "lengths_Å": {"Br87–Br88": 2.36, "Br88–Br84": 2.95, "Br88–H79": 2.88}, "stiff_vibrations_per_cm": [2060, 2068], "bonded_neighbours_Å": {"H79": "Ge56 1.52", "Br84": "Ge49 2.50", "Br87": "Br88 2.36", "Br88": "Br87 2.36"}, "loewdin_charges_e": {"H79": -0.01, "Br84": -0.17, "Br87": -0.09, "Br88": 0.02, "mean of all atoms": 0.03}, "gap_eV": {"r²SCAN+rVV10": 1.38, "HSE06-D3(BJ)": 1.79}, "dipole_e_Å": -0.58}, {"state": "the surface after the step", "is": "a minimum", "energy_eV": -3.01, "lengths_Å": {"Ge49–Br87": 2.32, "Ge45–Br88": 2.36, "Br87–Br88": 3.42, "Ge49–Ge45": 5.96}, "stiff_vibrations_per_cm": [2022, 2086], "bonded_neighbours_Å": {"Ge45": "Br88 2.36, Ge37 2.42, Ge39 2.43, Ge28 2.43", "Ge49": "Br87 2.32, Br85 2.32, Br84 2.33, Ge55 2.48", "Br87": "Ge49 2.32", "Br88": "Ge45 2.36"}, "loewdin_charges_e": {"Ge45": 0.21, "Ge49": 0.59, "Br87": -0.17, "Br88": -0.19, "mean of all atoms": 0.03}, "gap_eV": {"r²SCAN+rVV10": 1.71, "HSE06-D3(BJ)": 2.13}, "band_edges_from_the_vacuum_eV": {"r²SCAN+rVV10": {"highest_filled": -5.71, "lowest_empty": -4.0}, "HSE06-D3(BJ)": {"highest_filled": -5.89, "lowest_empty": -3.77}}, "dipole_e_Å": -0.56}]}, "structures": {"about": "Positions in Å of the reacting groups and the atoms that hold them, with the vacuum along +z. The minima and saddles are r²SCAN+rVV10's. The slab is periodic in its plane, so two bonded atoms may be printed a cell apart.", "the surface before the step": "Ge28 5.99 1.39 11.38; Ge37 3.94 -1.50 13.29; Ge39 7.99 -1.44 13.30; Ge45 5.93 -0.10 13.44; Ge49 5.49 1.01 15.74; Ge55 3.89 2.85 15.32; Br84 4.07 -0.01 17.39; Br85 7.25 0.93 17.33", "the surface after the step": "Ge28 6.01 1.44 11.22; Ge37 3.93 -1.50 13.15; Ge39 8.04 -1.48 13.16; Ge45 5.98 -0.21 13.01; Ge49 4.37 3.01 17.76; Ge55 3.50 3.22 15.45; Br84 2.32 2.78 18.86; Br85 5.34 4.88 18.72; Br87 5.64 1.23 18.53; Br88 5.91 0.75 15.16"}, "run_times": ["r²SCAN+rVV10 relaxation, with the learned potential PET-MAD choosing the steps, 12 runs (84 to 88 atoms): 67 to 289 s each on 16 vCPUs (AMD EPYC, AMD EPYC 9755, Intel Xeon).", "r²SCAN+rVV10 single point, with a search for lower electronic states, 15 runs (84 to 88 atoms): 127 to 356 s each on 16 vCPUs (AMD EPYC, AMD EPYC 9755, Intel Xeon, Intel Xeon 6975P-C).", "search for the lowest product with the learned potential PET-MAD and D3(BJ), 2 runs (86 to 88 atoms): 166 to 203 s each on 16 vCPUs (AMD EPYC).", "r²SCAN+rVV10 relaxation of a molecule in the DFT code, with the learned potential PET-MAD choosing the steps, 2 runs (2 atoms): 9 to 11 s each on 8 vCPUs (AMD EPYC).", "r²SCAN+rVV10 single point of a molecule in the DFT code, with a search for lower electronic states, 2 runs (2 atoms): 12 to 13 s each on 8 vCPUs (AMD EPYC).", "relaxations with the learned potential PET-MAD and D3(BJ) (86 atoms): 181 s on 8 vCPUs (AMD EPYC).", "search for the step's paths with the learned potential PET-MAD and D3(BJ), 2 runs (88 atoms): 3,182 to 3,986 s each on 16 vCPUs (Intel Xeon).", "starts for a second search with the learned potential PET-MAD and D3(BJ), 2 runs (88 atoms): 218 to 317 s each on 8 vCPUs (AMD EPYC, Intel Xeon).", "searches for saddles and their ends with a learned potential, and not DFT, 2 runs (88 atoms): 143 s each on one shared H100.", "r²SCAN+rVV10 search for saddles and their ends in the DFT code, with the learned potential PET-MAD choosing the steps, 2 runs (88 atoms): 4,623 to 6,846 s each on 16 vCPUs (Intel Xeon).", "rev-vdW-DF2 single point of a molecule in the DFT code, with a search for lower electronic states (2 atoms): 9 s on 8 vCPUs (AMD EPYC).", "RPBE single point of a molecule in the DFT code, with a search for lower electronic states (2 atoms): 5 s on 8 vCPUs (AMD EPYC).", "HSE06-D3(BJ) single point of a molecule in the DFT code, with a search for lower electronic states (2 atoms): 8 s on 8 vCPUs (AMD EPYC).", "ωB97M-V single point of a molecule in the DFT code, with a search for lower electronic states (2 atoms): 19 s on 8 vCPUs (AMD EPYC).", "rev-vdW-DF2 single point, with a search for lower electronic states, 3 runs (86 to 88 atoms): 134 to 201 s each on 16 vCPUs (AMD EPYC, Intel Xeon).", "RPBE single point, with a search for lower electronic states, 3 runs (86 to 88 atoms): 101 to 158 s each on 16 vCPUs (Intel Xeon).", "HSE06-D3(BJ) single point, with a search for lower electronic states, 3 runs (86 to 88 atoms): 28 to 33 s each on one H100.", "ωB97M-V single point, with a search for lower electronic states, 2 runs (86 to 88 atoms): 3,594 to 6,524 s each on 16 vCPUs (Intel Xeon).", "r²SCAN+rVV10 force constants by finite differences in the DFT code, 7 runs (86 to 88 atoms): 1,393 to 2,657 s each on 16 vCPUs (AMD EPYC 9755, Intel Xeon 6975P-C, Intel Xeon Platinum 8488C).", "r²SCAN+rVV10 force constants by finite differences in the DFT code (2 atoms): 21 s on 8 vCPUs (AMD EPYC).", "ωB97M-V single point, with a search for lower electronic states (88 atoms): 80 s on one H100.", "single points on a second search's paths with the learned potential PET-MAD and D3(BJ) (88 atoms): 28 s on 4 vCPUs (AMD EPYC).", "rev-vdW-DF2 single points on 3 structures in the DFT code, with a search for lower electronic states (88 atoms): 394 s on 16 vCPUs (AMD EPYC).", "RPBE single points on 3 structures in the DFT code, with a search for lower electronic states (88 atoms): 280 s on 16 vCPUs (AMD EPYC).", "HSE06-D3(BJ) single points on 3 structures in the DFT code, with a search for lower electronic states (88 atoms): 75 s on one H100.", "search for open lines to the bond with the learned potential PET-MAD and D3(BJ) (88 atoms): 260 s on 16 vCPUs (Intel Xeon).", "search for an intact product with the learned potential PET-MAD and D3(BJ) (88 atoms): 373 s on 16 vCPUs (AMD EPYC)."]}